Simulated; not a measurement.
{"formula": "C16H14N2O4Zn", "space_group": "P-1", "property": "effective masses", "method": {"name": "r²SCAN+rVV10 without spin–orbit coupling or phonons, as the bare bands' conductivity masses, averaged over each edge's carriers at 300 K", "program": "The DFT code and BoltzTraP2 26.3.1"}, "notes": ["A carrier's mass is the harmonic mean over directions.", "The distance to the next band is the least at one k-point, among the states within 0.1 eV of the edge.", "A density-of-states mass gives the effective density of states at 300 K, and can lie under the conductivity mass where a band isn't parabolic.", "Values are capped at 50 mₑ. A heavier mass is only rough, and the interpolation's noise can make it far too light.", "Coordinates of k are in the reciprocal axes of the conventional cell.", "The remaining notes are on the crystal's structure and ground state.", "The gap in r²SCAN+rVV10 is typically 20 to 30% too narrow, by our tests."], "caution": "Some of these results are doubtful; see the notes after them.", "values": {"electron_mass_mₑ": 47, "electron_masses_by_direction_mₑ": {"at 5° from [110]": 28, "at 10° from [1−10]": 44, "at 3° from the normal to the ab plane": "over 50"}, "electron_density_of_states_mass_mₑ": 12, "effective_density_of_conduction_states_at_300_K_per_cm3": 9.9e+20, "conduction_bottom_at": "zone-boundary point k = (0, 0.5, 0)", "distance_to_the_next_conduction_band_eV": 0.02, "hole_mass_mₑ": 8.7, "hole_masses_by_direction_mₑ": {"along [1−11]": 3.4, "at 15° from [10−1]": 26, "at 25° from [111]": "over 50"}, "hole_density_of_states_mass_mₑ": 8.1, "effective_density_of_valence_states_at_300_K_per_cm3": 5.8e+20, "valence_top_at": "zone-boundary point k = (0.5, −0.5, 0)", "distance_to_the_next_valence_band_eV": 0.0}, "structure": {"cell": {"a": 8.08, "b": 8.883, "c": 11.086, "alpha": 92.65, "beta": 106.83, "gamma": 95.98}, "sites": [["N", "2i", 0.1259, 0.2564, 0.1545], ["N", "2i", 0.1444, 0.5524, 0.316], ["H", "2i", 0.0676, 0.7908, 0.0138], ["H", "2i", 0.1254, 0.1115, 0.6043], ["H", "2i", 0.125, 0.0993, 0.8725], ["H", "2i", 0.1544, 0.518, 0.5012], ["H", "2i", 0.157, 0.6011, 0.1382], ["H", "2i", 0.333, 0.2949, 0.3169], ["H", "2i", 0.369, 0.7396, 0.5929], ["H", "2i", 0.3539, 0.1019, 0.4733], ["H", "2i", 0.3745, 0.8296, 0.2157], ["H", "2i", 0.415, 0.062, 0.8734], ["H", "2i", 0.4074, 0.8416, 0.0018], ["H", "2i", 0.4289, 0.0135, 0.6139], ["H", "2i", 0.4568, 0.5572, 0.1189], ["H", "2i", 0.4577, 0.814, 0.782], ["Zn", "2i", 0.0286, 0.6399, 0.7549], ["C", "2i", 0.0493, 0.0048, 0.5601], ["C", "2i", 0.0625, 0.8726, 0.6374], ["C", "2i", 0.0687, 0.2022, 0.0333], ["C", "2i", 0.1757, 0.1418, 0.9711], ["C", "2i", 0.2041, 0.591, 0.4407], ["C", "2i", 0.2056, 0.638, 0.2383], ["C", "2i", 0.2926, 0.2485, 0.2191], ["C", "2i", 0.3022, 0.543, 0.8667], ["C", "2i", 0.3268, 0.7155, 0.4913], ["C", "2i", 0.3279, 0.7645, 0.2823], ["C", "2i", 0.3497, 0.1358, 0.037], ["C", "2i", 0.393, 0.8053, 0.4119], ["C", "2i", 0.407, 0.188, 0.1647], ["C", "2i", 0.4692, 0.4919, 0.9371], ["C", "2i", 0.4694, 0.0618, 0.5364], ["C", "2i", 0.4745, 0.0766, 0.9756], ["O", "2i", 0.0429, 0.2478, 0.405], ["O", "2i", 0.1766, 0.8834, 0.7433], ["O", "2i", 0.2032, 0.5922, 0.9264], ["O", "2i", 0.2621, 0.54, 0.7477]], "relaxed_in": "r²SCAN+rVV10", "starting_structure": "a measured one from the Crystallography Open Database"}, "ground_state": {"method": "r²SCAN+rVV10", "program": "dft", "energy_above_hull_meV_per_atom": 189, "magnetic_order": "none"}, "notes_on_the_results": {"notes": ["Electrons, whose edge lies at the zone-boundary point k = (0, 0.5, 0): 27.7 mₑ at 5° from [110], 44.2 at 10° from [1−10] and 220 at 3° from the normal to the ab plane, with a harmonic mean of 47.4. Their density-of-states mass, with all bands and valleys, is 11.6 mₑ. At the edge's own wavevector, the next band lies 0.11 eV higher. Among the states within 0.1 eV of the edge, that vertical distance falls to about 0.02 eV.", "Holes, whose edge lies at the zone-boundary point k = (0.5, −0.5, 0): 3.42 mₑ along [1−11], 26.0 at 15° from [10−1] and 78 at 25° from [111], with a harmonic mean of 8.73. Their density-of-states mass, with all bands and valleys, is 8.08 mₑ. At the edge's own wavevector, the next band lies 0.08 eV lower. Among the states within 0.1 eV of the edge, that vertical distance falls to zero."], "on_the_method": {"known_error": "We have no test on bands as narrow as its electrons' and holes', whose masses depend strongly on the functional, and whose real carriers often hop as small polarons."}}, "run_times": {"this_property": ["r²SCAN+rVV10 single point with band energies, 5 runs (74 atoms, 12 k-points): from 22 s (bands at 38 k-points) to 1.7 min (bands at 320 k-points) on 16 vCPUs (AMD EPYC), summing to 6.1 min.", "BoltzTraP2, band interpolation and Boltzmann transport (74 atoms, 7 bands, 490 irreducible k-points): 7 s on 4 vCPUs (AMD EPYC).", "Together these used 99 vCPU-minutes."]}}